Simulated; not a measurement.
{"formula": "Bi2Cu2ScO4Te2", "space_group": "I4/mmm", "property": "optical response and colour of a metal", "method": {"name": "r²SCAN+rVV10", "program": "dft", "known_error": "In our tests on 21 metals, its reflectance near 633 nm missed the measured one by 4 percentage points in the median, but by 19 to 28 in copper, TiN and AuAl₂, and in an earlier test by 38 in VN."}, "notes": ["The spectrum is that of independent particles, without local fields or spin–orbit coupling. The free electrons' damping isn't calculated, but taken as 0.1 eV. The transitions between bands are smeared by 0.1 eV, and their lifetimes, which would smooth peaks and dips, are left out.", "A reflectance is a flat surface's at normal incidence, and the colour is that of its mirror reflection in daylight. They and ε are means over polarisations. The film is free-standing and has that mean ε, and the sunlight is AM1.5G. The sphere is far smaller than the wavelength, and a value for a range is a mean over photon energy. The dip is the lowest clear local minimum from 390 to 750 nm, and its place is only rough.", "The lowest plasmon is taken as the first energy at which ε₁ rises through zero with an ε₂ under 2, or under 5 if that zero is sharp. The strongest peak of energy loss can lie far higher. Over 8 eV ε₁ often grazes zero, so the plasmon can be many eV wide, and another zero could have counted. Its energy hasn't been tested against measurement."], "structure": {"cell": {"a": 3.806, "c": 26.287}, "sites": [["Bi", "4e", 0, 0, 0.4088], ["Cu", "4d", 0, 0.5, 0.25], ["Sc", "2a", 0, 0, 0], ["O", "8g", 0, 0.5, 0.0482], ["Te", "4e", 0, 0, 0.1833]], "relaxed_in": "r²SCAN+rVV10", "starting_structure": "a calculated one from the Alexandria database"}, "values": {"unscreened_plasma_energy_of_free_electrons_eV": 2.81, "least_unscreened_plasma_energy_over_polarisations_eV": 0.61, "polarisation_of_plasmon_and_onset": "across c", "lowest_plasmon_eV": 12.15, "interband_onset_eV": null, "reflectance_percent": {"450 nm": 33, "550 nm": 27, "633 nm": 23, "650 nm": 21}, "permittivity_at_633_nm": {"ε1": 8.3, "ε2": 1.7}, "dip_in_reflectance": {"wavelength_nm": 740, "reflectance_percent": 14}, "interband_ε2": {"0.5 eV": 3.7, "0.75 eV": 3.3, "1 eV": 4.0, "1.25 eV": 5.1, "1.5 eV": 2.9, "2 eV": 1.8, "3 eV": 8.4, "5 eV": 7.8}, "colour_CIELAB": {"L*": 59, "a*": -1, "b*": -8, "C*": 9}, "sunlight_absorbed_by_an_opaque_piece_percent": 68, "daylight_through_a_10_nm_film_percent": 63, "width_of_hyperbolic_range_eV": 0.58, "absorption_of_a_small_sphere_in_water_um2_per_um3": {"400 to 700 nm": 5.1, "700 to 1350 nm": 11}, "mean_interband_ε2_from_800_to_2500_nm": 3.9}, "ground_state": {"method": "r²SCAN+rVV10", "program": "dft", "energy_above_hull_meV_per_atom": 25, "magnetic_order": "none"}, "notes_on_the_results": {"notes": ["The free electrons' plasma energy is 2.81 eV (3.4 across c and 0.6 along c). The plasmon is given for light polarised across c, where the crystal conducts best. That polarisation's ε₁ first rises through zero at 1.12 eV, but with an ε₂ of 5.9 that is too damped to count as a plasmon. The lowest zero that is sharp, or has little loss, is the plasmon at 12.15 eV.", "Up to 8 eV, the mean ε₂ of the transitions between bands has local peaks of 5.2 at 1.2 eV, 11 at 3.6 eV and 11 at 5.7 eV. For light polarised across c, the ε₂ of the transitions between bands is already over 1 at 0.3 eV, the lowest energy that is looked at, so no onset is given. But it falls under 1 higher up. Counting only energies below 5 eV, it stays there longest from 1.67 eV, and that stretch ends at 2.04 eV. A clear window, in which it stays under 1 just above the plasmon, is looked for only where the plasmon lies under 5 eV.", "At 633 nm, by axis, ε is 5.9 + 0.78i across c and 13 + 3.6i along c. Depending on the polarisation, it reflects 18% across c and 33% along c, a contrast of 16 points by the unrounded values.", "Between 0.5 and 5 eV, a small sphere of it in water absorbs with its most prominent peak at 1.46 eV, where its cross-section for each volume is 16 μm² per μm³ and ε is −0.11 + 3.9i for the polarisation that absorbs most. By 5 eV that cross-section has risen further, to 32. The sphere's plasmon needs ε₁ near −3.5 and a small ε₂.", "From 0.3 eV, the lowest energy that is looked at, to 0.88 eV the crystal is hyperbolic: ε₁ is negative for one polarisation and positive for another, and in both larger in size than ε₂. The loss matters least at 0.47 eV, where ε is −42 + 16i across c and 12 + 1.8i along c. Its upper end is set by the negative ε₁, and just beyond it ε is −5.2 + 5.4i across c.", "The remaining notes are on the crystal's structure and ground state.", "The ground state's Fermi level lies about 0.6 eV below a gap of about 0.4 eV, with 1 hole between them for every 11 atoms."]}, "run_times": {"this_property": ["r²SCAN+rVV10 single point with independent-particle optics (11 atoms, 324 k-points, 162-point k-mesh for the optics, 130 bands, k·p interpolation between the k-points): 83 s on 4 vCPUs (AMD EPYC)."]}}